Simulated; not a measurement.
{"formula": "Rb5Tc2O6", "space_group": "C2/c", "property": "electric field gradients and quadrupole couplings", "method": {"name": "r²SCAN", "program": "dft", "known_error": "In our tests on 74 crystals, none a known magnet or with a U, 83 quadrupole couplings lay typically 10% from the measured ones, but small ones can be far off, and in four salts with nearly degenerate d orbitals Fe's Mössbauer splittings were mostly 1.6 to 3 times too large."}, "notes": ["The gradients are for atoms at rest. Vzz is the tensor's principal value of largest size. A coupling is the size of eQVzz/h, for the isotope's tabulated quadrupole moment Q (Stone, IAEA, INDC(NDS)-0833, 2021). A site's number counts its element's sites in the structure's order.", "The gradients are those of the magnetic state, whose order, uneven filling of the orbitals or slight distortion can give a site a gradient or an asymmetry that the structure's symmetry forbids. Where it makes a site's atoms differ, the largest is given. An NQR line leaves out the hyperfine field of that order, which would split it.", "The remaining notes are on the crystal's structure and ground state.", "r²SCAN can choose the wrong magnetic order, or give one to a crystal that really has none."], "caution": "Some of these results are doubtful; see the notes after them.", "structure": {"cell": {"a": 11.343, "b": 7.611, "c": 13.314, "beta": 106.18}, "sites": [["Rb", "4e", 0, 0.0999, 0.25], ["Rb", "8f", 0.0668, 0.2511, 0.0021], ["Rb", "8f", 0.1566, 0.4039, 0.723], ["Tc", "8f", 0.2436, 0.389, 0.4682], ["O", "8f", 0.0828, 0.416, 0.3873], ["O", "8f", 0.1539, 0.0674, 0.6162], ["O", "8f", 0.2123, 0.0277, 0.9133]], "relaxed_in": "r²SCAN", "starting_structure": "a guess, made by putting other elements into another crystal's structure, and relaxing or resizing it with learned potentials"}, "values": {"sites": {"Rb1": {"Vzz_1e21_V_per_m2": -6.88, "asymmetry": 0.62, "Vzz_axis": "at 22° to its shortest bond (to O)", "isotope": "87Rb", "quadrupole_coupling_size_MHz": 22.2, "highest_NQR_line_MHz": 11.8}, "Rb2": {"Vzz_1e21_V_per_m2": 6.74, "asymmetry": 0.32, "Vzz_axis": "at 70° to its shortest bond (to O)", "isotope": "87Rb", "quadrupole_coupling_size_MHz": 21.8, "highest_NQR_line_MHz": 11.1}, "Rb3": {"Vzz_1e21_V_per_m2": -7.15, "asymmetry": 0.31, "Vzz_axis": "towards a neighbouring O", "isotope": "87Rb", "quadrupole_coupling_size_MHz": 23.1, "highest_NQR_line_MHz": 11.7}, "Tc": {"Vzz_1e21_V_per_m2": -5.37, "asymmetry": 0.53, "isotope": "99Tc", "quadrupole_coupling_size_MHz": 16.7, "highest_NQR_line_MHz": 2.73}, "O1": {"Vzz_1e21_V_per_m2": 5.84, "asymmetry": 0.69, "isotope": "17O", "quadrupole_coupling_size_MHz": 3.61, "highest_NQR_line_MHz": 1.01}, "O2": {"Vzz_1e21_V_per_m2": -5.34, "asymmetry": 0.77, "isotope": "17O", "quadrupole_coupling_size_MHz": 3.31, "highest_NQR_line_MHz": 0.909}, "O3": {"Vzz_1e21_V_per_m2": 6.14, "asymmetry": 0.84, "isotope": "17O", "quadrupole_coupling_size_MHz": 3.8, "highest_NQR_line_MHz": 1.03}}}, "ground_state": {"method": "r²SCAN", "program": "dft", "energy_above_hull_meV_per_atom": 0, "magnetic_order": "ferromagnetic", "kind_of_order_is_decided_in_this_method": false}, "notes_on_the_results": {"notes": ["Where the asymmetry is near 1, Vzz's sign and axis say little.", "The remaining notes are on the crystal's structure and ground state.", "The crystal's relaxation began in space group P1 with 26 atoms in the primitive cell, and ended within 0.03 Å of the higher symmetry of space group C2/c.", "The magnetic order is undecided, since the lowest states are too close to rank with confidence.", "The gap depends on the order: in r²SCAN and on the same k-points, another state, with opposed spins and no net moment, has a gap that is 0.13 eV wider.", "In r²SCAN, a gap as narrow as this crystal's is often half the real one, or less."]}, "run_times": {"this_property": ["r²SCAN single point with electric field gradients (26 atoms, 96 k-points, spin-polarised): 2.5 min on 16 vCPUs (Intel Xeon)."]}}